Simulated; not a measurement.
{"formula": "MgPdSb", "space_group": "F-43m", "property": "orbital make-up of the electronic states", "method": {"name": "r²SCAN, with Löwdin's projections of the states", "program": "our DFT code", "known_error": "In our tests on 61 crystals, our DFT code and VASP agreed within 0.05 eV on a centre and 1 point on a share nine times in ten, but another choice of orbitals often changes a share by 10 to 60% of itself, and typically moves a centre by 0.1 eV, or by 0.3 for an early metal's d and 0.7 for a metal's p."}, "notes": ["Our DFT code projects the states on free atoms' orbitals, made orthogonal by Löwdin's method, and our own script averages over energy, so counts and shares are approximate.", "A shell's centre is the mean energy of the middle 80% of its filled states, over all its element's atoms, and its marks are the means around their 10% and 90% points. Its count includes its share of the bonds, so a formally empty shell has one too.", "Energies are from the Fermi level, and states are counted down to −12 eV, or −17 for Sb 5s and Sb 5p. A shell may have gaps between its marks, so its centre is a mean and needn't be a level. Weight in a distant band can pull a mark far out, and the centre too.", "Densities of states are of both spins, and are converged to about 5%, except beside narrow peaks and in dips. Those at the Fermi level are averaged over about 0.1 eV, so beside a steep edge they take in its tail.", "The rest of the states lies in shells that aren't named, such as most elements' outer s, or in no orbital, as between the atoms. Most metals' empty p shells aren't projected on, so their neighbours' counts and shares take in part of that weight.", "These states are calculated without spin–orbit coupling, which would split Sb 5p."], "values": {"filled_shells": {"Pd 4d": {"electrons_per_atom": 9.5, "centre_eV": -3.43, "lower_mark_eV": -4.7, "upper_mark_eV": -1.9}, "Sb 5s": {"electrons_per_atom": 1.7, "centre_eV": -9.58, "lower_mark_eV": -10.5, "upper_mark_eV": -4.2}, "Sb 5p": {"electrons_per_atom": 4.0, "centre_eV": -3.06, "lower_mark_eV": -5.3, "upper_mark_eV": -0.5}}, "states_at_the_fermi_level_per_eV_per_atom": 0.4, "mean_states_per_eV_per_atom_in_ranges_from_the_fermi_level": {"−1.5 to 0 eV": 0.51, "−0.3 to 0 eV": 0.42, "0 to 0.3 eV": 0.37, "0 to 1.5 eV": 0.2}, "shares_at_the_fermi_level_percent": {"Sb 5p": 61, "Pd 4d": 21, "Sb 5s": 3, "the rest": 15}, "states_at_the_fermi_level_per_eV_per_atom_of_its_element": {"Pd 4d": 0.26, "Sb 5s": 0.034, "Sb 5p": 0.74}}, "structure": {"cell": {"a": 6.295}, "sites": [["Mg", "4a", 0, 0, 0], ["Pd", "4c", 0.25, 0.25, 0.25], ["Sb", "4b", 0.5, 0.5, 0.5]], "relaxed_in": "r²SCAN", "starting_structure": "a calculated one from the Materials Project"}, "ground_state": {"method": "r²SCAN", "program": "our DFT code", "energy_above_hull_meV_per_atom": 0, "magnetic_order": "none"}, "notes_on_the_results": {"notes": ["Within 1.5 eV of the Fermi level the density of states, per eV and atom and averaged over about 0.1 eV, is highest (0.60) at −1.40 eV. Within 1.5 eV of the Fermi level it is lowest (0.074) at the upper end of that range."]}, "run_times": {"this_property": ["Our DFT code, r²SCAN single point with density of states (3 atoms, 10×10×10 k-mesh, 18×18×18 k-mesh for the density of states): 16 s on 4 vCPUs (Intel Xeon)."]}}